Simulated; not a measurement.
{"formula": "Cs2IF7", "space_group": "C2/c", "property": "relaxed structure and formation energy", "method": {"name": "r²SCAN", "program": "our DFT code", "known_error": "On oxides and halides in our tests, it missed measured formation enthalpies by 0.07 eV per atom and volumes by 1% on average. Its competing phases and elements may have used any of our builds. Put on one zero, their energies agreed within 0.13 meV per atom in nine of ten, but about one magnetic run in fifty ended in another state."}, "notes": ["The values with spin–orbit coupling rest on a further run, with no atom moved. All the others leave it out. In our tests on six compounds, our DFT code and VASP differed by 0.01 eV per atom on average in the coupling's effect on the formation energy.", "The hull is built from a list of measured and predicted phases of these elements, in the same method. Most of those were relaxed by a learned potential and then loosely by DFT, which in a few left the potential's cell as it was.", "A label such as F1 counts that element's sites, in the structure's order.", "The formation energy is relative to bcc Cs, solid I₂ and F₂ molecules.", "Our list of phases has no other structure of this formula, so none was compared.", "The gap of a halide in r²SCAN is typically 25 to 35% too narrow, by our tests.", "With spin–orbit coupling a gap in r²SCAN is usually too narrow, so it needn't be nearer the real one than the gap without."], "caution": "Some of these results are doubtful; see the notes after them.", "values": {"formation_energy_eV_per_atom": -2.253, "energy_above_hull_meV_per_atom": 0, "cohesive_energy_eV_per_atom": 3.13, "band_gap_eV": 4.08, "gap_is_direct": false, "least_direct_gap_eV": 4.1, "density_g_per_cm3": 4.54, "volume_Å3_per_atom": 19.21, "magnetic_order": "none", "formation_energy_with_spin_orbit_eV_per_atom": -2.243, "band_gap_with_spin_orbit_eV": 3.9, "least_direct_gap_with_spin_orbit_eV": 3.92, "dimensions_of_bonding": 3, "is_polar": false, "nearest_neighbours_Å": {"I–F": 2.01, "Cs–F": 2.97}, "neighbours": {"Cs": "9 F at 2.97 to 3.43 Å [1 more F at 3.70 Å]", "I": "7 F (3 at 2.01, 2 at 2.02 and 2 at 2.17 Å)", "F1": "1 I at 2.01 Å and 2 Cs at 3.01 Å", "F2": "1 I at 2.01 Å and 2 Cs at 2.97 and 3.11 Å", "F3": "1 I at 2.17 Å and 3 Cs (1 at 3.02, 1 at 3.08 and 1 at 3.43 Å)", "F4": "1 I at 2.02 Å and 3 Cs (1 at 3.11, 1 at 3.19 and 1 at 3.24 Å)"}, "lowest_mixture_of_other_formulas": [{"formula": "CsIF6", "space_group": "R-3", "share_of_atoms": 0.8, "formation_energy_eV_per_atom": -2.043, "structure_is_by_analogy": true}, {"formula": "CsF", "space_group": "Fm-3m", "share_of_atoms": 0.2, "formation_energy_eV_per_atom": -2.856, "structure_is_from": "the Materials Project"}], "energy_above_that_mixture_meV_per_atom": -48}, "structure": {"cell": {"a": 15.366, "b": 6.996, "c": 9.557, "beta": 131.59}, "sites": [["Cs", "8f", 0.1709, 0.0275, 0.2431], ["I", "4e", 0, 0.5428, 0.25], ["F", "4e", 0, 0.8298, 0.25], ["F", "8f", 0.0742, 0.3806, 1.0115], ["F", "8f", 0.1051, 0.2963, 0.4157], ["F", "8f", 0.154, 0.3948, 0.8229]], "relaxed_in": "r²SCAN", "before_relaxation": {"source": "a calculated one from the Alexandria database", "space_group": "C2/c", "cell": {"a": 15.283, "b": 7.321, "c": 10.445, "beta": 131.15}, "sites": [["Cs", "8f", 0.1766, 0.0605, 0.2629], ["I", "4e", 0, 0.5788, 0.25], ["F", "4e", 0, 0.8585, 0.25], ["F", "8f", 0.0812, 0.3583, 0.9965], ["F", "8f", 0.107, 0.3442, 0.3875], ["F", "8f", 0.148, 0.3633, 0.7913]]}}, "notes_on_the_results": {"notes": ["DFT reaches this structure both by itself and after a learned potential has taken the relaxation's first steps. No distortion of lower symmetry was looked for, except any that an order of spins or orbitals brings, so the crystal may be unstable against one.", "The crystal's relaxation moved far from the starting structure.", "No moments survive from a start with parallel spins.", "The band gap is indirect, from the zone-boundary point k = (1, 0, 0) to Γ. The least direct gap lies at Γ. Here k is in the reciprocal axes of the conventional cell."]}, "run_times": {"relaxation_and_ground_state": ["The learned potential PET-MAD, first guess at the structure, which DFT may not use (20 atoms): 18 s on 4 vCPUs (AMD EPYC).", "Our DFT code, r²SCAN single point, 3 runs (20 atoms): from 14 s (18 k-points) to 34 s (24 k-points, spin-polarised) on 4 vCPUs (Intel Xeon), summing to 81 s.", "Our DFT code, r²SCAN single point (20 atoms, 108 k-points): 12 s on 16 vCPUs (Intel Xeon).", "Our DFT code, r²SCAN relaxation, 4 runs (20 atoms): from 6 s (18 k-points, 7 steps) to 19 s (30 k-points, 7 steps) on 16 vCPUs, summing to 49 s.", "Our DFT code, r²SCAN single point with band energies, 2 runs (20 atoms, 30 k-points): 6 s (bands at 41 k-points) and 22 s (bands at 73 k-points) on 16 vCPUs.", "Our DFT code, r²SCAN+SOC single point with band energies, 2 runs (20 atoms, 18 k-points): 21 s (bands at 11 k-points) and 28 s (with a search for the band edges over many further k-points) on 16 vCPUs (Intel Xeon).", "Together these used 43 vCPU-minutes."]}}